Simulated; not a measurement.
{"property": "hyperfine couplings of a paramagnetic defect, as ESR and ENDOR would see them", "host": "4H-SiC", "formula": "SiC", "defect": "O on a site of C", "symbol": "O_C", "charge": 1, "spin_S": "1/2", "lies_on": "the hexagonal site of C", "method": "Every coupling is calculated by DFT, and not measured, in the plane-wave PAW program VASP 6.6.1 (a patched build), with the tensors as in Szász, Hornos, Marsman and Gali (Phys. Rev. B 88, 075202). Each is under its method's name: the screened hybrid HSE06; DD-PBE0, an unscreened hybrid with a share of 1/ε∞ = 0.151 of exact exchange (with ε∞ from r²SCAN in our DFT code); the meta-GGA r²SCAN; or the GGA PBEsol. With less exact exchange a trapped carrier tends to spread further. The cell has 160 sites, on r²SCAN's lattice from our DFT code, with the Γ point alone, a cutoff of 400 eV and the PAW files C, O and Si_GW. The starting structure and the spin came from an earlier search over sites, shapes and spins, in r²SCAN and HSE06 in our DFT code. HSE06 relaxed it at that spin, aiming at forces under 0.05 eV/Å. Each method was then made self-consistent at that one structure and spin, from HSE06's orbitals. To show the one k-point's error, which is probably smaller in the hybrids, PBEsol was also run on a 2×2×2 Monkhorst–Pack mesh. The contact term includes VASP's perturbative term for the core's polarisation at C and O, which VASP finds with a GGA's potential in every method. It leaves out the frozen core's polarisation at Si. The calculation is scalar-relativistic, with no spin–orbit coupling, and so has no g shift and no orbital term. It has no vibrations either. Nuclear spins, moments and abundances are from EasySpin's table, after Stone (IAEA INDC(NDS)-0658 and 0650).", "lab_check": "For nuclei other than transition-metal guests' own, the method passed its check against 73 measured couplings of 45 centres: HSE06's median error in a coupling's size was 7%, with 65 within 30%. DD-PBE0's was 7%, r²SCAN's 10% and PBEsol's 19%. HSE06's median error in 16 measured quadrupole couplings' sizes was 8%, and 58 of 71 centres had the point group of their source's model. Signs weren't checked, and many of the measured values were read from abstracts or from others' tables. Another 8 measured centres have no finished calculation.", "known_error": "In tests in HSE06 on a few centres, the largest coupling of the atom with the most spin changed by up to 7% in a cell twice as large (5 centres, in SiC, AlN, Si₃N₄ and HfO₂), by up to 3% with a higher cutoff and finer grids (9 centres), and by under 1% when relaxed further (10). In the first two of those tests, weaker couplings changed by up to 11% and 6%. All of those were at the Γ point. For five more centres in smaller cells of InGaZnO₄, In₂O₃ and ZnO, three of them at a mean-value point, the higher cutoff and finer grids changed none by over 4%. In narrower gaps the spin reaches further, and the errors are larger: for Se⁺ in Si, in PBEsol, 512 sites on a mesh changed the nearest Si's coupling by about 20%, and a weaker one by over a factor of two. Each PAW file was tested on a few small radicals or free ions, against all-electron X2C in PySCF in the same functional, with the coupling's operator by our own code. Each isotope below has VASP's error in a for the worst test with s-like spin, and for the worst with pure p or d spin, whose a comes from polarisation alone, where there was such a test. Those errors are percentages of the all-electron HSE06 value, and a positive one lies on the side away from zero. With p or d spin, much of r²SCAN's and PBEsol's difference from HSE06 in a is this error in the core's treatment, so b and the atoms' spins compare the functionals more fairly. The field gradients weren't tested in that way. Quadrupole couplings of B, Zn, Ga, Ge and In may be somewhat off. Searching 61 defects again, with three times the random moves, found a lower state at 7 of their 183 stable charges (4%).", "definitions": "Couplings are for H = S·A·I, with the state's whole spin S, and include the sign of the isotope's magnetic moment. The isotropic part a is the contact term. The axial part b is half of the dipolar principal value of largest size, so an axial tensor has a + 2b along its axis and a − b across it. At g = 2, 28.0 MHz splits a line by 1 mT. Vzz is the electric field gradient's principal value of largest size, and η is |Vxx − Vyy|/|Vzz|. In the methods other than HSE06, b and Vzz are from the principal values whose axes lie nearest to HSE06's. An atom's spin is the net spin, in electrons, of all the space that is nearer to it than to any other atom, so a vacancy's is shared among its neighbours. The parts by angular momentum are those within its PAW sphere, which misses much of a diffuse orbital and can take in some of a neighbour's. Places are in Å from the defect's middle. They and the axes are in the Cartesian frame of the primitive cell below. A small v is a vacancy.", "structure_in_HSE06": {"in_words": "One O lies 0.44 Å from a 4-fold site of C, with 3 Si at 1.83 to 1.85 Å.", "atoms_as_element_x_y_z_spin": ["O 0.00 0.00 0.00 0.11", "Si -0.30 0.17 -1.80 0.01", "Si -0.31 -1.65 0.78 0.02", "Si 1.28 1.09 0.78 0.02", "Si -2.11 1.22 0.90 0.44"]}, "spin_on_all_atoms_by_element": {"HSE06": {"C": 0.2, "O": 0.11, "Si": 0.69}, "DD-PBE0": {"C": 0.21, "O": 0.1, "Si": 0.69}, "r²SCAN": {"C": 0.19, "O": 0.11, "Si": 0.7}, "PBEsol": {"C": 0.23, "O": 0.1, "Si": 0.67}, "PBEsol on the mesh": {"C": 0.23, "O": 0.1, "Si": 0.67}}, "isotopes": {"¹⁷O": {"I": "5/2", "γ/2π_MHz/T": -5.774, "Q_barn": -0.0256, "natural_abundance_percent": 0.038, "tests_on_radicals": {"with s-like spin": {"all_electron_a_in_HSE06_MHz": -275, "VASP's_error_percent": {"HSE06": 3, "r²SCAN": 15, "PBEsol": 6}}, "with pure p spin": {"all_electron_a_in_HSE06_MHz": -58.8, "VASP's_error_percent": {"HSE06": 5, "r²SCAN": 69, "PBEsol": 19}}, "VASP's_error_in_b_in_HSE06_percent": 2}}, "²⁹Si": {"I": "1/2", "γ/2π_MHz/T": -8.465, "natural_abundance_percent": 4.6832, "tests_on_radicals": {"with s-like spin": {"all_electron_a_in_HSE06_MHz": -416, "VASP's_error_percent": {"HSE06": 1, "r²SCAN": -5, "PBEsol": 2}}, "with pure p spin": {"all_electron_a_in_HSE06_MHz": -145, "VASP's_error_percent": {"HSE06": 3, "r²SCAN": -15, "PBEsol": 8}}, "VASP's_error_in_b_in_HSE06_percent": -1}}, "¹³C": {"I": "1/2", "γ/2π_MHz/T": 10.708, "natural_abundance_percent": 1.07, "tests_on_radicals": {"with s-like spin": {"all_electron_a_in_HSE06_MHz": 288, "VASP's_error_percent": {"HSE06": 1, "r²SCAN": 9, "PBEsol": 5}}, "with pure p spin": {"all_electron_a_in_HSE06_MHz": 83.2, "VASP's_error_percent": {"HSE06": 5, "r²SCAN": 40, "PBEsol": 19}}, "VASP's_error_in_b_in_HSE06_percent": 3}}}, "about_the_shells": "No symmetry was imposed on the runs. The approximate point group has those of the crystal's operations that keep the nearby atoms within 0.07 Å (0.2 Å in a flexible network, if its bonds match), and the main spins and their couplings within 15%, in HSE06 or on a mesh if one was run. Spins and tensors are averaged over it, since the supercell and its k-point often have less symmetry than the defect. Where they split like nuclei by more than that, the group found is too low. A shell is the nuclei of one element that lie about as far from the defect's middle and whose principal values match within about 5% of the largest, by symmetry or by chance. Its values are their mean, and its place, neighbours and axis are those of one of them. Only the defect's own atoms, those with the most spin and the most strongly coupled are given, and none that lies nearly as close to the defect's image in the next cell. The values are for one frozen structure, whose spin can be gathered on fewer atoms than ESR finds. A real centre that hops or tunnels between like distortions shows their average, and one on another of the host's sites may differ.", "approximate_point_group": "Cs", "shells": [{"nucleus": "¹⁷O", "count": 1, "role": "the defect's own", "place_Å": "0.00 0.00 0.00", "from_the_nearest_atom_with_the_most_spin_Å": 2.6, "neighbours": "3 Si at 1.83 to 1.85 Å", "spin_on_each_atom": {"HSE06": 0.107, "DD-PBE0": 0.104, "r²SCAN": 0.106, "PBEsol": 0.098, "PBEsol on the mesh": 0.1}, "spin_in_its_sphere_in_HSE06": {"s": 0.02, "p": 0.038}, "isotropic_a_MHz": {"HSE06": -199, "DD-PBE0": -199, "r²SCAN": -197, "PBEsol": -199, "PBEsol on the mesh": -189}, "core's_part_of_a_in_HSE06_MHz": 3.12, "axial_b_MHz": {"HSE06": -8.38, "DD-PBE0": -7.97, "r²SCAN": -8.6, "PBEsol": -6.85, "PBEsol on the mesh": -8.02}, "principal_values_in_HSE06_MHz": [-215, -190, -190], "axis_of_b_in_HSE06": "0.77 -0.45 -0.45", "quadrupole_coupling_eQVzz/h_MHz": {"HSE06": 6.13, "DD-PBE0": 5.93, "r²SCAN": 6.01, "PBEsol": 5.39, "PBEsol on the mesh": 5.43}, "η_in_HSE06": 0.06}, {"nucleus": "²⁹Si", "count": 1, "role": "the one with the most spin in HSE06", "place_Å": "-2.11 1.22 0.90", "neighbours": "3 C at 1.85 Å", "spin_on_each_atom": {"HSE06": 0.435, "DD-PBE0": 0.415, "r²SCAN": 0.445, "PBEsol": 0.353, "PBEsol on the mesh": 0.355}, "spin_in_its_sphere_in_HSE06": {"s": 0.039, "p": 0.188, "d": -0.001}, "isotropic_a_MHz": {"HSE06": -329, "DD-PBE0": -303, "r²SCAN": -384, "PBEsol": -253, "PBEsol on the mesh": -227}, "axial_b_MHz": {"HSE06": -62.1, "DD-PBE0": -59.5, "r²SCAN": -62.8, "PBEsol": -51.1, "PBEsol on the mesh": -52.0}, "principal_values_in_HSE06_MHz": [-453, -267, -266], "axis_of_b_in_HSE06": "0.82 -0.47 -0.34"}, {"nucleus": "²⁹Si", "count": 2, "place_Å": "-3.45 3.78 0.80", "from_the_nearest_atom_with_the_most_spin_Å": 2.89, "neighbours": "4 C at 1.87 to 1.89 Å", "spin_on_each_atom": {"HSE06": 0.028, "DD-PBE0": 0.028, "r²SCAN": 0.027, "PBEsol": 0.027, "PBEsol on the mesh": 0.027}, "spin_in_its_sphere_in_HSE06": {"s": 0.004, "p": 0.004, "d": 0.006}, "isotropic_a_MHz": {"HSE06": -39.4, "DD-PBE0": -38.4, "r²SCAN": -40.5, "PBEsol": -35.2, "PBEsol on the mesh": -34.5}, "axial_b_MHz": {"HSE06": -2.05, "DD-PBE0": -1.96, "r²SCAN": -2.21, "PBEsol": -1.66, "PBEsol on the mesh": -1.6}, "principal_values_in_HSE06_MHz": [-43.5, -37.8, -36.8], "axis_of_b_in_HSE06": "0.85 0.02 -0.52"}, {"nucleus": "²⁹Si", "count": 2, "place_Å": "-0.36 3.76 0.80", "from_the_nearest_atom_with_the_most_spin_Å": 3.09, "neighbours": "4 C at 1.88 to 1.89 Å", "spin_on_each_atom": {"HSE06": 0.011, "DD-PBE0": 0.012, "r²SCAN": 0.011, "PBEsol": 0.013, "PBEsol on the mesh": 0.012}, "spin_in_its_sphere_in_HSE06": {"s": 0.004, "p": 0.003}, "isotropic_a_MHz": {"PBEsol": -36.7, "PBEsol on the mesh": -27.7}, "axial_b_MHz": {"HSE06": -1.17, "DD-PBE0": -1.19, "r²SCAN": -1.25, "PBEsol": -1.22, "PBEsol on the mesh": -1.24}, "principal_values_in_HSE06_MHz": [-33.1, -29.8, -29.2], "axis_of_b_in_HSE06": "0.21 0.61 0.76"}, {"nucleus": "²⁹Si", "count": 1, "place_Å": "-3.46 2.00 3.34", "from_the_nearest_atom_with_the_most_spin_Å": 2.89, "neighbours": "4 C at 1.87 to 1.89 Å", "spin_on_each_atom": {"HSE06": 0.028, "DD-PBE0": 0.028, "r²SCAN": 0.026, "PBEsol": 0.026, "PBEsol on the mesh": 0.03}, "spin_in_its_sphere_in_HSE06": {"s": 0.002, "p": 0.003, "d": 0.007}, "isotropic_a_MHz": {"r²SCAN": -23.5, "PBEsol": -16.5, "PBEsol on the mesh": -22.3}, "axial_b_MHz": {"HSE06": -1.95, "DD-PBE0": -1.82, "r²SCAN": -2.08, "PBEsol": -1.44, "PBEsol on the mesh": -1.64}, "principal_values_in_HSE06_MHz": [-26.8, -21.5, -20.4], "axis_of_b_in_HSE06": "0.85 -0.49 0.22"}, {"nucleus": "¹³C", "count": 2, "place_Å": "-6.53 0.20 0.17", "from_the_nearest_atom_with_the_most_spin_Å": 4.59, "neighbours": "4 Si at 1.88 to 1.90 Å", "spin_on_each_atom": {"HSE06": 0.012, "DD-PBE0": 0.012, "r²SCAN": 0.012, "PBEsol": 0.012, "PBEsol on the mesh": 0.014}, "spin_in_its_sphere_in_HSE06": {"s": 0.003, "p": 0.005}, "isotropic_a_MHz": {"HSE06": 18.4, "DD-PBE0": 18.8, "r²SCAN": 19.2, "PBEsol": 19.6, "PBEsol on the mesh": 17.2}, "core's_part_of_a_in_HSE06_MHz": -0.5, "axial_b_MHz": {"HSE06": 0.99, "DD-PBE0": 0.97, "r²SCAN": 0.99, "PBEsol": 0.91, "PBEsol on the mesh": 1.18}, "principal_values_in_HSE06_MHz": [20.4, 17.5, 17.4], "axis_of_b_in_HSE06": "0.87 0.31 0.39"}, {"nucleus": "¹³C", "count": 1, "place_Å": "-3.44 1.99 5.23", "from_the_nearest_atom_with_the_most_spin_Å": 4.59, "neighbours": "4 Si at 1.88 to 1.89 Å", "spin_on_each_atom": {"HSE06": 0.017, "DD-PBE0": 0.017, "r²SCAN": 0.017, "PBEsol": 0.017, "PBEsol on the mesh": 0.018}, "spin_in_its_sphere_in_HSE06": {"s": 0.003, "p": 0.008}, "isotropic_a_MHz": {"HSE06": 17.0, "DD-PBE0": 16.8, "r²SCAN": 18.2, "PBEsol": 16.1, "PBEsol on the mesh": 19.2}, "core's_part_of_a_in_HSE06_MHz": -1.36, "axial_b_MHz": {"HSE06": 1.62, "DD-PBE0": 1.63, "r²SCAN": 1.66, "PBEsol": 1.6, "PBEsol on the mesh": 1.61}, "principal_values_in_HSE06_MHz": [20.2, 15.4, 15.3], "axis_of_b_in_HSE06": "-0.22 0.13 0.97"}, {"nucleus": "¹³C", "count": 1, "place_Å": "-1.92 1.11 2.74", "from_the_nearest_atom_with_the_most_spin_Å": 1.85, "neighbours": "4 Si at 1.85 to 1.88 Å", "spin_on_each_atom": {"HSE06": 0.037, "DD-PBE0": 0.037, "r²SCAN": 0.034, "PBEsol": 0.038, "PBEsol on the mesh": 0.038}, "spin_in_its_sphere_in_HSE06": {"p": 0.008}, "isotropic_a_MHz": {"HSE06": 2.29, "DD-PBE0": 1.42, "r²SCAN": 5.18, "PBEsol": -0.37, "PBEsol on the mesh": 0.24}, "core's_part_of_a_in_HSE06_MHz": -1.81, "axial_b_MHz": {"HSE06": 3.37, "DD-PBE0": 3.36, "r²SCAN": 3.41, "PBEsol": 3.2, "PBEsol on the mesh": 3.07}, "principal_values_in_HSE06_MHz": [9.03, -1.16, -0.99], "axis_of_b_in_HSE06": "-0.59 0.34 0.73"}], "agreement_between_methods": {"about": "Each is against HSE06. The overlap is 1 − Σ|s − s′|/Σ(|s| + |s′|) over all atoms, and is 1 where their spins are the same. The counts and the mean are over the shells above that have a principal value of 5 MHz or more in HSE06, and the mean is of the changes' sizes, in the principal value whose axis lies nearest to that of HSE06's largest.", "DD-PBE0": {"overlap_of_the_atoms'_spins": 0.98, "shells_with_the_same_sign_of_a": "8 of 8", "same_strongest_shell": true, "mean_change_in_the_largest_principal_value_percent": 4}, "r²SCAN": {"overlap_of_the_atoms'_spins": 0.98, "shells_with_the_same_sign_of_a": "8 of 8", "same_strongest_shell": true, "mean_change_in_the_largest_principal_value_percent": 9}, "PBEsol": {"overlap_of_the_atoms'_spins": 0.9, "shells_with_the_same_sign_of_a": "7 of 8", "same_strongest_shell": true, "mean_change_in_the_largest_principal_value_percent": 15}}, "host_crystal": {"space_group": "P6_3mc", "primitive_cell_Å": ["3.0779 0.0000 0.0000", "-1.5390 2.6655 0.0000", "0.0000 0.0000 10.0772"], "supercell_matrix": [[0, 4, 0], [2, -1, -1], [-5, -2, 0]], "nearest_image_Å": 12.3}, "run_times": ["a rough start in PBEsol or PBEsol+U, an HSE06 relaxation, and the couplings in HSE06 and then in the three other methods, and in PBEsol on a mesh, in VASP (160 atoms): 2,689 s on 16 vCPUs (AMD EPYC)."]}